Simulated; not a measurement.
{"formula": "Ba2RuCuGa6", "space_group": "R-3m", "property": "Bader charges", "method": {"name": "r²SCAN, with Bader's analysis of the density", "program": "our DFT code", "known_error": "In our tests on over 100 crystals, our DFT code's and VASP's mean charges of an element differed by 0.01 e in the median, and by about 0.3 e at most, in perchlorates, where our DFT code's match a calculation with all the electrons."}, "notes": ["A Bader charge is not an oxidation state: in a salt it's usually smaller, and in an alloy it also counts how the atoms share the space.", "Our own script averages the atoms' charges, and gives any maximum of the density on a bond between two like atoms of a non-metal or metalloid to those atoms.", "Electrons between the atoms, as in an electride, count as an atom's unless the density has a maximum there."], "values": {"mean_charges_e": {"Ba": 1.2, "Ru": -0.91, "Cu": -0.5, "Ga": -0.17}, "mean_basin_volumes_Å3": {"Ba": 27.5, "Ru": 22.0, "Cu": 18.6, "Ga": 20.7}}, "structure": {"cell": {"a": 6.598, "c": 17.478}, "sites": [["Ba", "6c", 0, 0, 0.2101], ["Ru", "3a", 0, 0, 0], ["Cu", "3b", 0, 0, 0.5], ["Ga", "18h", 0.1358, 0.8642, 0.6121]], "relaxed_in": "r²SCAN", "starting_structure": "a calculated one from the Alexandria database"}, "ground_state": {"method": "r²SCAN", "program": "our DFT code", "energy_above_hull_meV_per_atom": 83, "magnetic_order": "none"}, "notes_on_the_results": {"notes": ["The remaining notes are on the crystal's structure and ground state.", "The crystal's relaxation began in space group C2/m with 10 atoms in the primitive cell, and ended within 0.03 Å of the higher symmetry of space group R-3m."]}, "run_times": {"this_property": ["Our DFT code, r²SCAN single point with Bader charges (10 atoms, 432 k-points): 33 s on 16 vCPUs (Intel Xeon)."]}}